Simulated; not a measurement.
{"formula": "ZnIn2TeSe3", "space_group": "P1", "property": "point defect", "of": {"defect": "F on Se's site", "site": ["Se", "1a", 0.6464, 0.6243, 0.7455]}, "method": {"name": "r²SCAN+rVV10 supercell at one k-point, searched from several starting structures in PBEsol, corrected for its size, and set against HSE06's band edges", "program": "VASP 6.6.1, with our DFT code for the band edges and the permittivity, and pydefect 0.10.1 for the correction"}, "notes": ["Charges from +1 to −3 were calculated, in a supercell of 49 atoms whose images lie 11.0 Å apart. There, at one mean-value k-point, away from Γ, VASP relaxed 21 defect structures with PBEsol, and then, with r²SCAN+rVV10, the best at each charge that the defect held. A relaxation stops, often at its first step in the second functional, once it is predicted to gain under 4 meV more in the first or 8 meV in the second, and that gain is counted. One that runs out of steps may have up to 50 meV left. The size correction (after Kumagai and Oba) uses a static permittivity of 10.3 to 11.1 by axis. Of three sites it is on the one that is lowest at a charge of +1, by 0.01 and 0.02 eV in PBEsol. Its other charges were started only there, and on another site its levels may differ.", "F₂ is taken as no richer than at 1000 K and 1 bar, and all else is at 0 K.", "Only the nearest neighbours are listed, so longer bonds may be left out.", "The remaining notes are on the crystal's structure and ground state.", "The gap in r²SCAN+rVV10 is typically 20 to 30% too narrow, by our tests."], "caution": "Some of these results are doubtful; see the notes after them.", "values": {"host_band_gap_eV": 1.66, "stable_charges": [1, -1], "transition_levels": [{"charges": "+1/-1", "above_valence_band_eV": 1.02, "below_conduction_band_eV": 0.63}], "formation_energy_with_fermi_level_at_valence_band_top_eV": {"+1": 0.34, "-1": 2.38, "-2": 4.69}, "formation_energy_with_fermi_level_in_mid_gap_eV": 1.17, "growth_for_these_energies": {"favours_the_defect": "most", "chemical_potentials_from_elements_at_0_K_eV": {"F": -3.6, "Se": -0.82}, "in_equilibrium_with": ["the phases into which the crystal would decompose, in its place", "solid ZnIn₂Se₄ from the Materials Project", "solid ZnIn₂Te₄ from the Materials Project", "solid InF₃ from the Materials Project", "solid InTe (structure by analogy)", "solid ZnSe from the Materials Project"]}}, "structure": {"cell": {"a": 5.817, "b": 5.836, "c": 7.105, "alpha": 113.3, "beta": 113.18, "gamma": 90.82}, "sites": [["Zn", "1a", 0, 0, 0], ["In", "1a", 0.2588, 0.7745, 0.5139], ["In", "1a", 0.4881, 0.5154, 0.0026], ["Te", "1a", 0.8619, 0.3536, 0.2822], ["Se", "1a", 0.0892, 0.1414, 0.7466], ["Se", "1a", 0.385, 0.9214, 0.26], ["Se", "1a", 0.6464, 0.6243, 0.7455]], "relaxed_in": "r²SCAN+rVV10", "starting_structure": "a calculated one from the Open Quantum Materials Database"}, "ground_state": {"method": "r²SCAN+rVV10", "program": "our DFT code", "energy_above_hull_meV_per_atom": 9, "magnetic_order": "none"}, "notes_on_the_results": {"notes": ["Aligned by the mean electrostatic potential, HSE06's valence-band top lies 0.23 eV below r²SCAN+rVV10's, and its conduction-band bottom 0.20 eV above r²SCAN+rVV10's, whose gap is 1.23 eV with the supercell's settings. These values leave out spin–orbit coupling, which narrows the ground state's gap by 0.10 eV. Unless it is said below, a deep level stays put while those edges move, so its depth changes by that edge's shift.", "The level (+1/−1) takes more than one electron at once (negative U), and there the charge 0 lies 0.17 eV higher with its electron self-trapped (and its self-interaction taken out).", "At a charge of +1, it has 2 In at 2.18 Å, where Se had 1 Zn at 2.47 Å and 2 In at 2.61 Å (of which 1 Zn is now 3.67 Å away), and lies 1.0 Å off the site. At a charge of −1, it has 1 Zn at 1.96 Å and 1 In at 2.23 Å, where Se had 1 Zn at 2.47 Å and 2 In at 2.61 Å (of which 1 In is now 3.06 Å away), and lies 1.1 Å off the site.", "These energies put the crystal 9 meV per atom above its competing phases of other formulas, which is within the functional's error, so it is taken as level with them, which narrows the chemical potentials' range or fixes them.", "The following capture's numbers are only for information, and aren't settled, since one of its two states is never stable. At a charge of 0 the defect can capture a hole from the valence-band top, which frees 1.20 eV. The atoms then move, by 10.0 amu^½ Å in mass-weighted distance, and give 0.82 eV to phonons, so the emission peaks at 0.38 eV. Of that relaxation, 0.07 eV is the correction for the cell's size, mostly for the ions' polarisation beyond it. The motion and its forces are only those within the cell. By the forces that set off that motion, the phonons' mean energy is 13 meV, and so the Huang–Rhys factor is 64. That makes the band 0.24 eV wide at half its height in the cold, and 0.49 eV at 300 K. The two states' parabolas cross 0.04 eV up, which is the classical barrier to capture without light. Any error in HSE06's gap passes into these energies. This capture is at the level (+1/0), 1.20 eV above the valence-band top and 0.46 eV below the conduction-band bottom. That isn't among the levels above, since the state at a charge of 0 misses being stable by 0.17 eV where it comes nearest. In that state the electron traps itself. 36% of its orbital is on one In, with 14% on one Te and 21% in all on two Se nearby. The In's bond to F, of 2.16 Å, lengthens by 0.66 Å, its 2 bonds to Se, of 2.58 Å, lengthen by 0.11 Å, and its bond to Te, of 2.77 Å, lengthens by 0.10 Å. The In moves 0.22 Å relative to those neighbours.", "With the Fermi level at the valence-band top, the formation energy is 1.54 eV at a charge of 0 and 7.04 eV at −3. By these runs those charges are never stable, and in a larger cell the defect may not keep −3."], "on_the_method": {"known_error": "Twenty donors' levels were 0.15 eV from measured ones on average, but the seven deeper than 0.1 eV were 0.4 off and the worst 1.4; formation energies were 0.5 eV off for Schottky and Frenkel pairs, nearly all in halides, and a like calculation of neutral oxygen vacancies was 0.8 eV off."}}, "run_times": {"this_property": ["Our DFT code, r²SCAN single point (7 atoms, 4×4×4 k-mesh): 17 s on 4 vCPUs (AMD EPYC).", "Our DFT code, r²SCAN single point (7 atoms, 240 k-points): 18 s on 16 vCPUs (AMD EPYC).", "Our DFT code, r²SCAN single point with band energies (7 atoms, 4×4×4 k-mesh, bands at 196 k-points): 18 s on 16 vCPUs (AMD EPYC).", "Our DFT code, r²SCAN single point with band energies (7 atoms, 4×4×4 k-mesh, bands at 7 k-points): 17 s on 4 vCPUs (AMD EPYC).", "Our DFT code, HSE06 single point with band energies (7 atoms, 100 k-points, bands at 2 k-points): 4.0 min on 16 vCPUs (AMD EPYC).", "Our DFT code, r²SCAN single point with band energies (7 atoms, 100 k-points, bands at 4 k-points): 18 s on 4 vCPUs (AMD EPYC).", "Our DFT code, r²SCAN DFPT Γ-point phonons, permittivity and Born charges with their ground state (7 atoms, 150 k-points, 648-point k-mesh for the density and further k-points of its own for the field's response): 4.7 min on 16 vCPUs (AMD EPYC).", "pydefect, finite-size charge corrections, 28 runs: 2 to 3 s each on 4 vCPUs, summing to 61 s.", "Its runs, timed or not, include those on the perfect crystal, and any on an element, but not those behind its hull of competing phases."]}}